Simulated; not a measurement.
{"formula": "Pd5InS", "space_group": "P4/mmm", "property": "Bader charges", "method": {"name": "r²SCAN, with Bader's analysis of the density", "program": "our DFT code", "known_error": "In our tests on over 100 crystals, our DFT code's and VASP's mean charges of an element differed by 0.01 e in the median, and by about 0.3 e at most, in perchlorates, where our DFT code's match a calculation with all the electrons."}, "notes": ["Sites are numbered by element in the order of the structure's list, and are given only where an element's atoms differ by 0.05 e or more.", "A Bader charge is not an oxidation state: in a salt it's usually smaller, and in an alloy it also counts how the atoms share the space.", "Our own script averages the atoms' charges, and gives any maximum of the density on a bond between two like atoms of a non-metal or metalloid to those atoms.", "Electrons between the atoms, as in an electride, count as an atom's unless the density has a maximum there."], "values": {"mean_charges_e": {"Pd": -0.09, "In": 0.87, "S": -0.43}, "charges_of_unlike_sites_e": {"Pd1": -0.29, "Pd2": -0.04}, "mean_basin_volumes_Å3": {"Pd": 16.4, "In": 14.6, "S": 14.2}}, "structure": {"cell": {"a": 3.996, "c": 6.929}, "sites": [["Pd", "1a", 0, 0, 0], ["Pd", "4i", 0, 0.5, 0.2906], ["In", "1c", 0.5, 0.5, 0], ["S", "1b", 0, 0, 0.5]], "relaxed_in": "r²SCAN", "starting_structure": "a calculated one from the Alexandria database"}, "ground_state": {"method": "r²SCAN", "program": "our DFT code", "energy_above_hull_meV_per_atom": 13, "magnetic_order": "none"}, "run_times": {"this_property": ["Our DFT code, r²SCAN single point with Bader charges (7 atoms, 810 k-points): 11 s on 4 vCPUs (AMD EPYC)."]}}